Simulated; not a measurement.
{"formula": "Cs2GeSe4", "space_group": "C2/m", "property": "refractive index and optical absorption", "method": {"name": "r²SCAN+rVV10 by independent particles, moved to HSE06's gap, without excitons, local fields, phonons or spin–orbit coupling", "program": "dft", "known_error": "In our tests on 54 crystals with direct gaps over 1.2 eV, it missed the refractive index measured below the gap by 3% on average, while Abbe numbers were about a quarter too high, and absorption near the edge was often only half the measured."}, "notes": ["Local fields, which are strong in a molecule or a molecular ion, would lower the index most along its bonds, and can halve the birefringence.", "The onsets share the error of HSE06's gap. In our tests on 150 semiconductors to which it gave 1 to 4 eV, HSE06 missed the measured gap by 0.3 eV on average, and was up to about 1 eV too narrow in ionic ones.", "Coordinates of k are in the reciprocal axes of the conventional cell.", "The remaining notes are on the crystal's structure and ground state.", "The gap in r²SCAN+rVV10 is typically 20 to 30% too narrow, by our tests."], "caution": "The crystal's structure or ground state is in some doubt; see the notes after the results.", "values": {"refractive_index_at_long_wavelengths": 2.18, "electronic_permittivity": 4.76, "refractive_index_at_589_nm": 2.34, "refractive_index_at_589_nm_by_polarisation": {"along b": 2.22, "at 15° from c": 2.23, "at 17° from a": 2.55}, "birefringence_at_long_wavelengths": 0.279, "birefringence_at_589_nm": 0.331, "abbe_number": null, "onset_of_direct_absorption_at_1_per_μm_eV": 2.71, "onset_above_band_gap_eV": 0.13, "onset_of_direct_absorption_at_10_per_μm_eV": 3.23, "direct_absorption_at_589_nm_per_μm": 0, "efficiency_of_an_ideal_solar_cell_0.5_μm_thick_by_direct_absorption_percent": 7.8}, "structure": {"cell": {"a": 15.293, "b": 7.615, "c": 10.082, "beta": 121.8}, "sites": [["Cs", "4i", 0.0897, 0, 0.3555], ["Cs", "4i", 0.3407, 0, 0.2157], ["Ge", "4i", 0.3415, 0, 0.7966], ["Se", "4i", 0.182, 0, 0.7689], ["Se", "4i", 0.3736, 0, 0.5995], ["Se", "8j", 0.0863, 0.2489, 0.0319]], "relaxed_in": "r²SCAN+rVV10", "starting_structure": "a calculated one from the Materials Project"}, "ground_state": {"method": "r²SCAN+rVV10", "program": "dft", "energy_above_hull_meV_per_atom": 0, "magnetic_order": "none"}, "notes_on_the_results": {"notes": ["Every transition is moved up by 0.58 eV, which makes the least direct gap 2.66 eV, as in HSE06. The band gap in HSE06 is 2.58 eV, and without phonons nothing is absorbed between the two.", "The transition across r²SCAN+rVV10's least direct gap, at a point near k = (0.67, 0, −0.67), is weak: its Kane energy 2|p|²/m is 0.14 eV, as a mean over polarisations. The first transition at that point whose mean Kane energy is 1 eV or more lies 0.90 eV higher.", "Some polarisation reaches 1 per μm at 2.67 eV, and at 3.15 eV all of them do, a spread of 0.48 eV. The first polarisation lies along b and the last at 10° from c, 90° apart.", "Up to 10 eV, the mean ε₂, smoothed, has peaks of 5.4 at 3.6 eV, 6.6 at 5.5 eV and 7.1 at 7.5 eV.", "The mean index rises by 0.1653 from 656 to 486 nm, for an Abbe number of 8.1, which doesn't count, since the crystal absorbs at or near those wavelengths.", "Sunlight (AM1.5G) offers 5.3 mA/cm² above the band gap of 2.58 eV, of which a film 500 nm thick on a mirror, with no reflection at its front, absorbs 3.7 by direct transitions. With only the radiative loss of a perfect absorber with that gap, a film's efficiency would be 7.8%.", "The remaining notes are on the crystal's structure and ground state.", "Learned potentials relaxed some other structures of this formula and put them higher, and DFT didn't calculate them, so one may still be lower."]}, "run_times": {"this_property": ["HSE06 single point with band energies (14 atoms, 3×3×3 k-mesh, bands at 7 k-points): 39 s on 16 vCPUs (AMD EPYC).", "r²SCAN+rVV10 single point with independent-particle optics, 2 runs (14 atoms, 36 k-points): 49 s (1 k-point for the optics, 29 empty bands) and 13 min (85 empty bands) on 4 vCPUs (AMD EPYC).", "Together these used 66 vCPU-minutes."]}}